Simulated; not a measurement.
{"formula": "Mn5SiP2", "space_group": "Immm", "property": "electric field gradients and quadrupole couplings", "method": {"name": "r²SCAN", "program": "dft", "known_error": "In our tests on 74 crystals, none a known magnet or with a U, 83 quadrupole couplings lay typically 10% from the measured ones, but small ones can be far off, and in four salts with nearly degenerate d orbitals Fe's Mössbauer splittings were mostly 1.6 to 3 times too large."}, "notes": ["The gradients are for atoms at rest. Vzz is the tensor's principal value of largest size. A coupling is the size of eQVzz/h, for the isotope's tabulated quadrupole moment Q (Stone, IAEA, INDC(NDS)-0833, 2021). A site's number counts its element's sites in the structure's order.", "The remaining notes are on the crystal's structure and ground state.", "A non-collinear magnetic order, of which none was calculated, may be lower.", "r²SCAN can give a metal moments that are too large, or that the real one lacks, and can choose the wrong order.", "r²SCAN's large moments on Mn made several metals' volumes over 5% too large in our tests."], "caution": "Some of these results are doubtful; see the notes after them.", "structure": {"cell": {"a": 3.441, "b": 5.571, "c": 11.343}, "sites": [["Mn", "2a", 0, 0, 0], ["Mn", "8l", 0, 0.2408, 0.3729], ["Si", "2d", 0.5, 0, 0.5], ["P", "4i", 0, 0, 0.2041]], "relaxed_in": "r²SCAN", "starting_structure": "a calculated one from the Alexandria database"}, "values": {"sites": {"Mn1": {"Vzz_1e21_V_per_m2": 4.63, "asymmetry": 0.77, "Vzz_axis": "at 63° to its shortest bond (to P)", "isotope": "55Mn", "quadrupole_coupling_size_MHz": 36.9, "highest_NQR_line_MHz": 10.2}, "Mn2": {"Vzz_1e21_V_per_m2": -2.73, "asymmetry": 0.29, "isotope": "55Mn", "quadrupole_coupling_size_MHz": 21.8, "highest_NQR_line_MHz": 6.42}, "Si": {"Vzz_1e21_V_per_m2": -0.73, "asymmetry": 0.15}, "P": {"Vzz_1e21_V_per_m2": -2.22, "asymmetry": 0.61}}}, "ground_state": {"method": "r²SCAN", "program": "dft", "energy_above_hull_meV_per_atom": 104, "magnetic_order": "ferrimagnetic", "kind_of_order_is_decided_in_this_method": false}, "notes_on_the_results": {"notes": ["By Löwdin's projections, Mn1's d orbitals hold 5.88 electrons, and dxy + dx²−y² − (dxz + dyz)/2 − dz² is +0.25, with z along the axis of Vzz; Mn2's d orbitals hold 5.79 electrons, and dxy + dx²−y² − (dxz + dyz)/2 − dz² is −0.04, with z along the axis of Vzz. These counts move charge from anions to cations, so they compare only between sites with like neighbours, and to about 0.03 electron. A positive imbalance makes Vzz more positive, but uneven p orbitals, which aren't counted, often outweigh it.", "At Si and P, a coarser mesh of k-points may change the gradient by up to a quarter, or by 0.04 × 10²¹ V/m² where it is small.", "The gradients are those of the magnetic state, whose order, uneven filling of the orbitals or slight distortion can give a site a gradient or an asymmetry that the structure's symmetry forbids. Where it makes a site's atoms differ, the largest is given. Vzz runs from −2.73 to −2.41 at Mn2. An NQR line leaves out the hyperfine field of that order, which would split it.", "The remaining notes are on the crystal's structure and ground state.", "The magnetic order is undecided, since the runs disagree on how the lowest states rank.", "In its magnetic order, a distortion strains the crystal by up to 0.2% and shifts atoms by up to 0.03 Å, which is averaged out in the structure that is given."]}, "run_times": {"this_property": ["r²SCAN single point with electric field gradients, 2 runs (8 atoms, spin-polarised): 82 s (1,728 k-points) and 1.9 min (3,645 k-points) on 16 vCPUs.", "r²SCAN single point (8 atoms, 972 k-points, spin-polarised): 61 s on 16 vCPUs (Intel Xeon).", "Together these used 68 vCPU-minutes."]}}